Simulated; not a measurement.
{"material": "amorphous SiO₂/largely crystalline HfO₂ with an oxide layer of 50% Ge and 50% Nb", "family": "dipole layers between amorphous silica and largely crystalline hafnia", "design": {"dopant": "Nb", "codopant": "Ge", "share": 50}, "added_cations_1e14_per_cm2": {"Ge": 3.63, "Nb": 3.63}, "method": "Learned potentials made this structure. NEP89 quenched the two films, and PET-MAD relaxed them, and then, with every mass set to 25 u, melted the middle of the stack at 5000 K, held it at 3200 K for 4.5 ps, cooled it to 1400 K in 9 ps and then to 100 K, and relaxed it. r²SCAN at 500 eV (PAW, Γ point, dipole correction) then relaxed it for up to 12 steps, towards 0.12 eV/Å. Atoms tagged 0 stayed where the potentials put them, and those tagged 2 moved as one body. The undoped stacks' and crystalline oxides' values were calculated beforehand in the DFT code, with the same PAW files. A threshold shift is the vacuum step of a blank, which is the same stack with a layer of HfO₂, less this stack's.", "check_against_measurements": "This method missed its check: for six elements, differences between mean shifts were 0.32 V off, where 0.25 was allowed and predicting no change gives 0.44. That supports a large change's direction, and not its size. The other quantities are unchecked. No measured shift was compared for Ge. No measured shift was compared for Nb.", "limits": "There is no silicon channel, gate metal or fixed charge, and the layer was put at the interface by hand. The potentials have no explicit long-range electrostatics. PET-MAD's energies favour large dipoles more than r²SCAN's do, so it probably exaggerates differences between layers. The slab's free faces can set its gap. The melt's height is fixed by an assumed volume for each oxide, which the added thickness mostly repeats.", "note": "This is one small glass. Its step scatters from glass to glass by 0.6 to 1.2 V, depending on the layer, so only the mean of many is a prediction. A state's shares are as the DFT code divides it among the atoms, and another division would give other shares.", "zero_of_the_shifts": "The blank only adds HfO₂ to HfO₂, which should shift nothing, yet its vacuum step lies 0.26 ± 0.05 V from that of the stack with no layer, for an unknown cause. So the zero of these shifts is unsure by about that much, and those from the blank were mostly more negative than the measured ones. This layer's mean shift is negative from the blank and positive from the stack with no layer, so the calculation doesn't show which way it moves a threshold.", "threshold_shift_of_all_cells_V": {"mean": -0.135, "standard_error": 0.064, "cells": 125, "mean_from_the_stack_with_no_layer": 0.124}, "r2SCAN": {"vacuum_step_hafnia_less_silica_eV": -1.077, "slab_gap_eV": 3.333, "highest_filled_state_shares": {"Si": 0.0, "O": 0.94, "Hf": 0.06, "Nb": 0.0, "Ge": 0.0}, "lowest_empty_state_shares": {"Si": 0.0, "O": 0.34, "Hf": 0.07, "Nb": 0.58, "Ge": 0.01}, "threshold_shift_V": -0.764, "largest_force_left_eV_per_angstrom": 0.093, "dopants": {"Ge": {"effective_coordination_number": 4.22, "oxygen_bond_angstrom": 1.769, "share_of_its_oxygens_on_Si": 0.27, "share_of_its_oxygens_on_Hf": 0.47}, "Nb": {"effective_coordination_number": 4.37, "oxygen_bond_angstrom": 1.892, "share_of_its_oxygens_on_Si": 0.12, "share_of_its_oxygens_on_Hf": 0.65}}, "Si_O_Si_bridges": 45, "oxygens_on_one_Si": 6, "O_O_bonds": 0}, "structure_from_the_learned_potentials": {"cell_angstrom": [10.5, 10.5, 30.0], "elements": "Si O O O O Si Si O O O Si O Si O O Si Si O Si Si O O O O O O O Si O O Si O O O O O O O Si O Si Si O O Si O Si O O O O Si O O O O Si O O O Si O O Si O O Si O O Si Si Si O O O O Hf O O Hf Hf O O O O O Hf O O O O O Hf O O O Hf O O O O O O Hf O O Hf Hf Hf O O O O O Hf O O Hf Hf Hf O O Hf O O Hf O O O O Hf Hf O O Hf O Hf O Hf Hf O Hf Hf O O Nb O O O O O O Ge O O O O Nb O O Nb O O Ge Ge O Ge O Nb O", "tags": "11111010010010001101010101001101001111001001101010010010000111100101101111211121121112111212112221221111212212122111111222222121212211222212222211111111111111111111111111", "positions_angstrom": [[8.897, 2.984, 12.804], [2.835, 9.96, 14.549], [1.761, 8.844, 12.325], [7.216, 9.296, 12.289], [7.448, 3.694, 12.868], [1.683, 9.349, 6.211], [9.191, 6.823, 9.891], [3.358, 4.165, 8.806], [4.925, 0.256, 5.968], [8.451, 8.131, 10.414], [9.61, 0.079, 6.395], [5.833, 0.377, 8.435], [2.66, 1.936, 11.824], [0.012, 7.313, 9.087], [5.95, 8.423, 5.639], [5.747, 9.278, 8.705], [7.96, 1.805, 10.258], [2.29, 3.403, 12.459], [7.364, 8.308, 6.483], [6.12, 3.381, 12.018], [2.105, 6.207, 8.054], [1.344, 8.376, 19.515], [8.967, 1.576, 6.217], [9.076, 1.762, 13.824], [4.511, 8.769, 7.76], [5.497, 9.067, 10.263], [7.072, 8.589, 8.066], [4.584, 9.181, 6.166], [8.097, 0.203, 10.276], [1.317, 1.049, 12.028], [1.116, 0.447, 8.516], [5.612, 4.603, 11.094], [8.209, 4.13, 6.907], [3.106, 8.949, 5.488], [9.18, 6.945, 13.509], [3.602, 5.658, 12.413], [6.512, 2.218, 10.927], [4.674, 9.22, 12.808], [8.014, 2.541, 7.139], [8.266, 6.064, 8.808], [4.135, 10.437, 13.718], [0.682, 6.831, 7.682], [0.907, 7.991, 6.604], [9.886, 9.743, 11.945], [5.799, 8.679, 11.804], [1.533, 2.036, 8.501], [8.452, 9.488, 11.256], [8.243, 2.182, 8.711], [1.689, 5.135, 10.587], [2.145, 10.183, 7.523], [6.48, 2.259, 6.731], [0.938, 10.042, 11.557], [10.131, 0.107, 7.952], [10.202, 5.732, 7.026], [5.067, 3.165, 13.236], [7.892, 6.78, 6.314], [8.597, 5.654, 7.258], [3.987, 2.076, 7.541], [8.492, 9.428, 6.075], [9.53, 5.884, 11.161], [2.16, 4.998, 12.152], [3.941, 6.364, 9.967], [9.082, 2.455, 11.26], [5.31, 1.259, 7.172], [0.48, 10.253, 5.517], [3.276, 2.058, 10.314], [3.064, 2.584, 8.739], [1.194, 10.158, 9.951], [5.771, 7.068, 11.849], [2.675, 5.5, 9.374], [4.756, 5.95, 11.313], [9.979, 5.777, 12.714], [7.652, 1.42, 16.244], [3.741, 2.666, 20.708], [1.892, 9.307, 22.699], [3.404, 0.065, 20.667], [3.684, 4.122, 19.167], [4.098, 0.045, 17.485], [8.89, 9.307, 22.697], [1.459, 1.721, 16.93], [1.923, 6.579, 20.388], [3.642, 8.981, 24.511], [3.666, 5.354, 20.805], [9.102, 0.276, 18.915], [8.881, 7.324, 16.218], [1.888, 1.334, 22.497], [8.624, 6.64, 20.355], [0.412, 3.329, 17.151], [1.437, 0.223, 18.598], [5.391, 4.055, 22.697], [7.283, 2.768, 20.946], [8.892, 4.059, 22.7], [5.555, 7.128, 20.462], [3.906, 4.804, 15.375], [3.641, 1.288, 24.451], [0.14, 6.54, 24.462], [3.643, 10.42, 22.981], [0.257, 2.762, 20.286], [7.141, 6.539, 24.457], [1.892, 4.059, 22.696], [3.576, 7.757, 20.427], [0.212, 0.163, 20.879], [7.183, 0.26, 20.837], [3.348, 9.26, 19.031], [0.144, 3.729, 24.51], [9.235, 8.417, 19.407], [5.391, 7.834, 24.087], [0.14, 10.422, 22.982], [5.683, 1.861, 20.452], [7.14, 3.729, 24.512], [0.005, 5.681, 20.777], [0.14, 8.982, 24.51], [8.889, 1.335, 22.5], [5.601, 3.428, 18.995], [2.037, 1.551, 20.341], [4.337, 5.524, 17.847], [7.368, 4.616, 16.642], [8.915, 1.724, 20.409], [7.338, 9.475, 19.251], [8.89, 7.835, 24.088], [8.892, 6.586, 22.503], [3.642, 6.539, 24.459], [5.39, 2.583, 24.087], [5.389, 1.334, 22.501], [0.141, 1.289, 24.454], [10.444, 4.233, 18.829], [7.139, 8.98, 24.512], [1.808, 5.177, 18.944], [5.389, 6.582, 22.504], [3.173, 7.247, 14.698], [8.891, 2.584, 24.086], [1.89, 7.836, 24.091], [8.696, 3.022, 18.769], [7.017, 5.564, 20.862], [0.141, 5.174, 22.988], [5.392, 9.305, 22.695], [3.642, 5.172, 22.986], [7.142, 1.288, 24.458], [7.065, 2.916, 17.662], [7.142, 5.171, 22.985], [1.89, 6.586, 22.506], [1.891, 2.584, 24.083], [7.142, 10.422, 22.984], [3.641, 3.73, 24.511], [3.753, 1.145, 12.719], [4.126, 6.655, 16.336], [10.498, 0.707, 16.064], [5.35, 8.983, 19.406], [1.095, 5.929, 12.947], [0.643, 8.33, 14.999], [2.695, 2.214, 15.413], [9.072, 5.707, 18.506], [8.975, 0.772, 15.268], [5.964, 6.958, 16.093], [6.383, 1.05, 18.571], [7.222, 8.145, 20.925], [8.576, 9.639, 14.7], [4.268, 3.099, 14.982], [6.915, 7.062, 18.735], [2.549, 2.526, 18.532], [5.73, 0.312, 16.704], [5.348, 2.521, 16.393], [5.251, 0.39, 14.8], [0.045, 9.674, 19.372], [9.446, 8.137, 14.777], [6.789, 9.413, 17.151], [2.094, 8.449, 14.055], [9.845, 4.231, 13.181], [7.559, 6.381, 17.113], [3.372, 7.952, 17.395]]}, "structure_after_r2SCAN": {"cell_angstrom": [10.5, 10.5, 30.0], "elements": "Si O O O O Si Si O O O Si O Si O O Si Si O Si Si O O O O O O O Si O O Si O O O O O O O Si O Si Si O O Si O Si O O O O Si O O O O Si O O O Si O O Si O O Si O O Si Si Si O O O O Hf O O Hf Hf O O O O O Hf O O O O O Hf O O O Hf O O O O O O Hf O O Hf Hf Hf O O O O O Hf O O Hf Hf Hf O O Hf O O Hf O O O O Hf Hf O O Hf O Hf O Hf Hf O Hf Hf O O Nb O O O O O O Ge O O O O Nb O O Nb O O Ge Ge O Ge O Nb O", "tags": "11111010010010001101010101001101001111001001101010010010000111100101101111211121121112111212112221221111212212122111111222222121212211222212222211111111111111111111111111", "positions_angstrom": [[8.931, 3.137, 12.719], [2.92, 10.07, 14.521], [1.853, 8.916, 12.28], [7.256, 9.284, 12.296], [7.504, 3.894, 12.741], [1.683, 9.349, 6.211], [9.183, 6.849, 9.882], [3.358, 4.165, 8.806], [4.925, 0.256, 5.968], [8.461, 8.178, 10.378], [9.61, 0.079, 6.395], [5.833, 0.377, 8.435], [2.643, 1.989, 11.81], [0.012, 7.313, 9.087], [5.95, 8.423, 5.639], [5.747, 9.278, 8.705], [8.016, 1.864, 10.267], [2.266, 3.444, 12.46], [7.364, 8.308, 6.483], [6.177, 3.5, 11.925], [2.105, 6.207, 8.054], [1.392, 8.593, 19.29], [8.967, 1.576, 6.217], [9.042, 1.863, 13.673], [4.511, 8.769, 7.76], [5.531, 9.078, 10.264], [7.072, 8.589, 8.066], [4.584, 9.181, 6.166], [8.173, 0.27, 10.352], [1.311, 1.088, 12.014], [1.116, 0.447, 8.516], [5.649, 4.681, 10.963], [8.209, 4.13, 6.907], [3.106, 8.949, 5.488], [9.248, 7.077, 13.461], [3.634, 5.634, 12.368], [6.566, 2.279, 10.913], [4.71, 9.312, 12.776], [8.014, 2.541, 7.139], [8.266, 6.064, 8.808], [4.195, 10.553, 13.662], [0.682, 6.831, 7.682], [0.907, 7.991, 6.604], [9.936, 9.711, 11.96], [5.827, 8.708, 11.807], [1.533, 2.036, 8.501], [8.49, 9.505, 11.271], [8.243, 2.182, 8.711], [1.68, 5.14, 10.574], [2.145, 10.183, 7.523], [6.48, 2.259, 6.731], [0.967, 10.073, 11.545], [10.131, 0.107, 7.952], [10.202, 5.732, 7.026], [5.122, 3.283, 13.126], [7.892, 6.78, 6.314], [8.597, 5.654, 7.258], [3.987, 2.076, 7.541], [8.492, 9.428, 6.075], [9.539, 5.931, 11.158], [2.166, 5.035, 12.133], [3.918, 6.408, 9.946], [9.146, 2.615, 11.179], [5.31, 1.259, 7.172], [0.48, 10.253, 5.517], [3.27, 2.087, 10.308], [3.064, 2.584, 8.739], [1.2, 10.17, 9.943], [5.752, 7.102, 11.868], [2.675, 5.5, 9.374], [4.764, 5.991, 11.269], [10.023, 5.878, 12.701], [7.706, 1.61, 16.109], [3.774, 2.907, 20.54], [1.936, 9.538, 22.495], [3.472, 0.302, 20.46], [3.73, 4.338, 19.001], [4.132, 0.299, 17.317], [8.934, 9.538, 22.493], [1.51, 1.925, 16.771], [1.968, 6.803, 20.185], [3.686, 9.212, 24.308], [3.702, 5.583, 20.617], [9.152, 0.487, 18.709], [8.964, 7.542, 16.128], [1.932, 1.565, 22.293], [8.668, 6.854, 20.17], [0.468, 3.541, 16.957], [1.493, 0.446, 18.411], [5.435, 4.286, 22.493], [7.33, 2.983, 20.741], [8.936, 4.29, 22.497], [5.591, 7.336, 20.249], [3.966, 4.943, 15.323], [3.685, 1.519, 24.248], [0.184, 6.771, 24.258], [3.687, 10.651, 22.777], [0.312, 2.976, 20.1], [7.185, 6.77, 24.253], [1.936, 4.29, 22.492], [3.61, 7.978, 20.213], [0.263, 0.37, 20.677], [7.235, 0.482, 20.644], [3.397, 9.484, 18.832], [0.188, 3.96, 24.307], [9.285, 8.628, 19.24], [5.435, 8.066, 23.883], [0.184, 10.653, 22.778], [5.725, 2.084, 20.266], [7.184, 3.96, 24.309], [0.06, 5.907, 20.576], [0.184, 9.214, 24.306], [8.933, 1.566, 22.297], [5.634, 3.621, 18.795], [2.087, 1.777, 20.156], [4.466, 5.806, 17.78], [7.414, 4.807, 16.456], [8.96, 1.937, 20.212], [7.383, 9.679, 19.069], [8.934, 8.066, 23.884], [8.936, 6.817, 22.299], [3.686, 6.77, 24.255], [5.434, 2.814, 23.883], [5.433, 1.565, 22.297], [0.185, 1.52, 24.25], [10.508, 4.437, 18.64], [7.183, 9.211, 24.308], [1.867, 5.4, 18.736], [5.433, 6.813, 22.3], [3.248, 7.334, 14.556], [8.935, 2.815, 23.883], [1.934, 8.067, 23.887], [8.756, 3.233, 18.588], [7.062, 5.778, 20.657], [0.185, 5.405, 22.784], [5.436, 9.536, 22.491], [3.686, 5.404, 22.782], [7.186, 1.519, 24.254], [7.127, 3.129, 17.49], [7.186, 5.402, 22.782], [1.934, 6.817, 22.302], [1.935, 2.815, 23.879], [7.186, 10.653, 22.78], [3.685, 3.961, 24.307], [3.779, 1.242, 12.668], [4.233, 6.83, 16.203], [10.554, 0.901, 15.906], [5.394, 9.196, 19.21], [1.14, 6.02, 12.912], [0.726, 8.49, 14.95], [2.744, 2.351, 15.243], [9.114, 5.894, 18.328], [9.017, 0.936, 15.153], [6.055, 7.15, 15.903], [6.444, 1.255, 18.403], [7.255, 8.357, 20.732], [8.649, 9.802, 14.594], [4.311, 3.248, 14.859], [6.973, 7.282, 18.546], [2.591, 2.758, 18.352], [5.789, 0.514, 16.57], [5.41, 2.693, 16.246], [5.336, 0.583, 14.664], [0.092, 9.891, 19.164], [9.536, 8.317, 14.676], [6.847, 9.608, 16.983], [2.176, 8.569, 14.007], [9.893, 4.338, 13.193], [7.63, 6.568, 16.954], [3.476, 8.185, 17.184]]}, "run_times": ["melt and quench of 2 cells with the learned potential PET-MAD, 64 runs (170 atoms): 2,487 to 5,472 s each on 4 vCPUs (AMD EPYC, Intel Xeon).", "r²SCAN relaxation, 128 runs (170 atoms): 121 to 1,749 s each on 16 vCPUs (AMD EPYC, Intel Xeon).", "HSE06 single point, 4 runs (170 atoms): 461 to 986 s each on 16 vCPUs (AMD EPYC, Intel Xeon)."]}